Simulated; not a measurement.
{"formula": "K3Zn2SnF9", "space_group": "P-3m1", "property": "band gap", "method": {"name": "HSE06, without phonons or spin–orbit coupling, but for the values that name the coupling", "program": "dft"}, "notes": ["The change that spin–orbit coupling makes to the gap is from HSE06 made self-consistent with it."], "values": {"band_gap_eV": 4.5, "gap_type": "indirect", "valence_top_at": "H", "conduction_bottom_at": "M", "least_direct_gap_eV": 4.73, "least_direct_gap_at": "M", "band_gap_with_spin_orbit_eV": 4.47, "least_direct_gap_with_spin_orbit_eV": 4.7}, "structure": {"cell": {"a": 5.868, "c": 7.725}, "sites": [["K", "1a", 0, 0, 0], ["K", "2d", "1/3", "2/3", 0.2856], ["Zn", "2d", "1/3", "2/3", 0.8482], ["Sn", "1b", 0, 0, 0.5], ["F", "3e", 0.5, 0, 0], ["F", "6i", 0.1716, 0.8284, 0.7005]], "relaxed_in": "r²SCAN", "starting_structure": "a calculated one from the Alexandria database"}, "ground_state": {"method": "r²SCAN", "program": "dft", "energy_above_hull_meV_per_atom": 78, "band_gap_eV": 3.57, "band_gap_with_spin_orbit_eV": 3.54, "magnetic_order": "none"}, "notes_on_the_results": {"on_the_method": {"known_error": "In our tests on ten ionic halides to which it gave 4 to 6 eV, HSE06 was 1.1 to 2.6 eV narrower than the measured band gap."}}, "run_times": {"this_property": ["HSE06 single point with band energies, 2 runs (15 atoms): 16 s (18 k-points, bands at 1 k-point) and 30 s (36 k-points, bands at 3 k-points) on 16 vCPUs (Intel Xeon).", "HSE06+SOC single point with band energies (15 atoms, 18 k-points, bands at 1 k-point): 99 s on 16 vCPUs (Intel Xeon).", "Together these used 39 vCPU-minutes."]}}